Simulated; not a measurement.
{"formula": "BaTi2O5", "space_group": "Pnma", "property": "orbital make-up of the electronic states", "method": {"name": "r²SCAN, with Löwdin's projections of the states", "program": "our DFT code", "known_error": "In our tests on 61 crystals, our DFT code and VASP agreed within 0.05 eV on a centre and 1 point on a share nine times in ten, but another choice of orbitals often changes a share by 10 to 60% of itself, and typically moves a centre by 0.1 eV, or by 0.3 for an early metal's d and 0.7 for a metal's p."}, "notes": ["Our DFT code projects the states on free atoms' orbitals, made orthogonal by Löwdin's method, and our own script averages over energy, so counts and shares are approximate.", "A shell's centre is the mean energy of the middle 80% of its filled states, over all its element's atoms, and its marks are the means around their 10% and 90% points. Its count includes its share of the bonds, so a formally empty shell has one too.", "What a shell has below the lowest energy that is counted, as in the 2s bands of N, O and F, is left out, so its count can be short.", "Energies are from the valence-band top, and states are counted down to −12 eV, or −17 for Ba 5p. A shell may have gaps between its marks, so its centre is a mean and needn't be a level. Weight in a distant band can pull a mark far out, and the centre too.", "The shares of the highest filled and the lowest empty state are means over any states that are degenerate with them. Those within 0.3 eV can differ, since a flatter band nearby can outweigh that state.", "The rest of the states lies in shells that aren't named, such as most elements' outer s, or in no orbital, as between the atoms. Most metals' empty p shells aren't projected on, so their neighbours' counts and shares take in part of that weight.", "The empty d shell of Ba is projected on for the shares, and not for the counts.", "The d shell of Ba is wide enough to take in part of the neighbours' states, so its weight in the filled states can be too high.", "These states are calculated without spin–orbit coupling, which would split Ba 5p.", "The remaining notes are on the crystal's structure and ground state.", "In a wide-gap oxide of Ti, V, Nb, Ta, Mo or W, the gap in r²SCAN is typically 0 to 15% below the measured edge of absorption, by our tests."], "structure": {"cell": {"a": 10.31, "b": 3.918, "c": 10.913}, "sites": [["Ba", "4c", 0.05, 0.25, 0.177], ["Ti", "4c", 0.1469, 0.25, 0.5923], ["Ti", "4c", 0.2662, 0.25, 0.8974], ["O", "4c", 0.0996, 0.25, 0.9247], ["O", "4c", 0.1991, 0.25, 0.4169], ["O", "4c", 0.2655, 0.25, 0.7201], ["O", "4c", 0.3258, 0.25, 0.0694], ["O", "4c", 0.4895, 0.25, 0.8507]], "relaxed_in": "r²SCAN", "starting_structure": "a calculated one from the Materials Project"}, "values": {"filled_shells": {"Ba 5p": {"electrons_per_atom": 5.9, "centre_eV": -9.99, "lower_mark_eV": -10.2, "upper_mark_eV": -8.9}, "Ti 3d": {"electrons_per_atom": 2.0, "centre_eV": -2.68, "lower_mark_eV": -3.8, "upper_mark_eV": -1.2}, "O 2p": {"electrons_per_atom": 5.0, "centre_eV": -1.91, "lower_mark_eV": -3.6, "upper_mark_eV": -0.4}}, "shares_within_0.3_eV_of_the_valence_band_top_percent": {"O 2p": 95, "Ti 3d": 2, "Ba 5d": 1, "the rest": 2}, "shares_within_0.3_eV_of_the_conduction_band_bottom_percent": {"Ti 3d": 91, "O 2p": 7, "Ba 5d": 1, "the rest": 1}, "shares_of_the_highest_filled_state_percent": {"O 2p": 96, "Ti 3d": 2, "the rest": 2}, "shares_of_the_lowest_empty_state_percent": {"Ti 3d": 93, "O 2p": 5, "Ba 5d": 2, "the rest": 1}}, "ground_state": {"method": "r²SCAN", "program": "our DFT code", "energy_above_hull_meV_per_atom": 1, "magnetic_order": "none"}, "notes_on_the_results": {"notes": ["The highest energy at which Ba 5p holds most of the states is −9.72 eV, and the next band begins 5.40 eV above that."]}, "run_times": {"this_property": ["Our DFT code, r²SCAN single point with density of states, 2 runs (32 atoms, 63 k-points, 420-point k-mesh for the density of states): 55 to 60 s each on 16 vCPUs (AMD EPYC).", "Of these, the runs added for the analysis of the shells used 15 vCPU-minutes.", "Of these, the runs added for the analysis of the band edges used 16 vCPU-minutes."]}}